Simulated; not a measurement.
{"formula": "SiC", "space_group": "F-43m", "property": "the volume at which its energy is least, and the bulk modulus", "method": {"name": "AFQMC on the volume, starting from the crystal as relaxed in r²SCAN", "program": "Our DFT code; VASP 6.6.1", "by_quantity": ["bulk modulus: AFQMC, under hydrostatic pressure; in a supercell of 8 atoms, carried to the infinite crystal by the RPA", "volume: AFQMC; in a supercell of 8 atoms, carried to the infinite crystal by the RPA"], "in_general": "Auxiliary-field quantum Monte Carlo (AFQMC), without a constraint, in a supercell of up to 168 electrons, carried to the infinite crystal by Hartree–Fock and the random-phase approximation (RPA). It takes three volumes, without vibrations. For twelve simple crystals its volumes lay 0.9% above the measurements in Goldzak et al. (2022) on average, and r²SCAN's 1.2%. Its bulk moduli missed by 2% (at most 8%), and r²SCAN's by 3%. Our DFT code does the random walk, with harder atomic datasets than a ground state's, at their own cutoff. VASP gives Hartree–Fock and the RPA. Our own scripts choose the supercells, extrapolate in the basis and the k-mesh, and add the parts.", "caveats": ["Our DFT code calculated the energy by auxiliary-field quantum Monte Carlo (AFQMC) at 9.35, 10.33 and 11.42 Å³ per atom, in a supercell of 8 atoms at one k-point, with a basis made from PBEsol's orbitals. VASP carried it to the infinite crystal by the random-phase approximation (RPA) on Hartree–Fock orbitals.", "The errors are judged from the walk's noise, and from our tests on other crystals against measurements and in larger supercells."]}, "notes": ["Our DFT code calculated the energy by auxiliary-field quantum Monte Carlo (AFQMC) at 9.35, 10.33 and 11.42 Å³ per atom, in a supercell of 8 atoms at one k-point, with a basis made from PBEsol's orbitals. VASP carried it to the infinite crystal by the random-phase approximation (RPA) on Hartree–Fock orbitals.", "The errors are judged from the walk's noise, and from our tests on other crystals against measurements and in larger supercells. The curve's shape is r²SCAN's: the volume takes only its slope from AFQMC, and the bulk modulus its curvature too."], "structure": {"cell": {"a": 4.356}, "sites": [["Si", "4a", 0, 0, 0], ["C", "4c", 0.25, 0.25, 0.25]], "relaxed_in": "r²SCAN", "starting_structure": "a measured one from the Crystallography Open Database"}, "values": {"volume_by_AFQMC_in_Å³_per_atom": 10.36, "correction_by_AFQMC_to_the_volume_in_%": 0.3, "bulk_modulus_by_AFQMC_in_GPa": 228}, "notes_on_the_results": {"notes": ["Volume by AFQMC: 10.36 ± 0.11 Å³ per atom, with the atoms at rest, which is 0.3% larger than r²SCAN's 10.33. That makes a = 4.360 ± 0.015 Å. The difference is no more than the error, so it doesn't settle which volume is the larger.", "Bulk modulus by AFQMC: 228 ± 14 GPa, at that volume. On the same path r²SCAN gives 226 GPa, at its own volume.", "From the smallest volume to the largest, AFQMC's energy changes by −16 meV per atom, and r²SCAN's by −9. Of AFQMC's, Hartree–Fock gives −24, the RPA's correlation 60 and the walk −52.", "Found in the same way, and set against r²SCAN's, the volume with Hartree–Fock alone is about 1% larger, and with the RPA on Hartree–Fock orbitals it is about 1% smaller."], "on_the_method": {"uncertainty_of_the_calculation": {"bulk modulus": "14 GPa", "volume": "0.11 Å³ per atom"}}}, "run_times": {"this_calculation": ["Our DFT code, PBEsol ground state (2 atoms, 150 k-points): 1 s on 4 vCPUs (Intel Xeon).", "Our DFT code, r²SCAN relaxation in a fixed cell, 3 runs (2 atoms, 12×12×12 k-mesh, 1 step): 2 s each on 4 vCPUs (Intel Xeon), summing to 6 s.", "Our DFT code, free-projection AFQMC energy with its PBEsol orbitals, 3 runs (8 atoms, 1 k-point, 32 correlated electrons, 104 orbitals): from 69 s (statistical error of 0.7 meV per atom) to 3.2 min (statistical error of 0.5 meV per atom) on 16 vCPUs (Intel Xeon), summing to 6.4 min."]}}